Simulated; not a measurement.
{"fragment": "SiI", "formula": "SiI", "face": "C54-TiSi₂(111)", "about": "Part of a network of reactions for the thermal atomic layer deposition of TiSi2 on itself. The slab was cut from the crystal at rev-vdW-DF2's lattice (a = 4.805, b = 8.267, c = 8.541 Å), and is 6.9 Å thick, with its lowest 42% of atoms held and Si outermost. In rev-vdW-DF2 it had the lowest surface energy of 26 endings of 9 low-index faces that aren't polar, each in its smallest cell, at chemical potentials midway between those of the film's equilibria with its two neighbouring solids. In rev-vdW-DF2's tests of this slab with Cl, CO and an adatom, a finer k-mesh than the energies' moved an energy of adsorption by up to 0.01 eV (1.1%), a wider cell (where the site was the same) by 0.006 eV (0.5%), and more held layers by 0.04 eV (3.5%), where the percentages are of those energies' mean size. The film is taken to be this form of the crystal, though it may grow in another, or be amorphous.", "method": "Plane-wave PAW DFT. rev-vdW-DF2 made the structures and vibrations, from starts that learned potentials proposed, and r²SCAN+rVV10, optB88-vdW and RPBE are single points on those structures. optB88-vdW is close kin to rev-vdW-DF2, so their agreement shows little, and RPBE has no dispersion, so it binds large fragments too weakly. A star marks what is adsorbed. Each fragment is alone in its cell on a clean face, where a film that grows is crowded and rough. Energies are electronic, with no zero-point energy unless they say so. The slab is Ti24Si48, with its lowest 30 atoms held, in a cell of 1.36 nm² by 22.5 Å, with a dipole correction. Its k-mesh is 2×2 shifted for structures and 3×3 for energies, which are extrapolated from a Gaussian smearing of 0.2 eV. Each energy had a search for lower electronic states. rev-vdW-DF2's also tested for a magnet, and the other methods have spin only where it found one. Free molecules and solids were relaxed in rev-vdW-DF2 too, in cells and meshes of their own, and each method has one cutoff for them and the slab. Atoms count as bonded within 1.22 times the sum of their covalent radii plus 0.1 Å, and hollows of different stacking aren't told apart. Wavenumbers are with the slab held still, so by the reduced mass the stretch of a bond to one of its atoms is too low, by up to about half where that atom is much the lighter.", "search": "The learned potential PET-MAD relaxed 40 starts, which were made by docking it at random sites. It then tried 16 changes to the lowest. Another learned potential relaxed 48 more starts. DFT relaxed 6 of the proposed structures.", "known_errors": ["Against 9 binding energies of H, O and small molecules on Ru, Rh and Ir, derived from measurements, the mean absolute error was 0.33 eV (29% of the mean size) in rev-vdW-DF2, 0.49 (43%) in r²SCAN+rVV10, 0.33 (29%) in optB88-vdW and 0.29 (25%) in RPBE. In rev-vdW-DF2, all of them were too strong. RPBE's error is mostly that of NH₃ and two alkanes, which it binds too weakly or not at all. In rev-vdW-DF2, 7 differences between them of over 0.2 eV (0.61 on average) were 25% off, and 100% had the right sign. So rev-vdW-DF2 missed our pass mark (0.2 eV and 25%, with differences under 50% off and 85% right in sign). Trends between faces are barely tested. No measured case had a halogen, a precursor or a large ligand, or was on Mo or a compound.", "A random 75 early fragments were searched again, about three times as hard and from another seed. In rev-vdW-DF2 that found a state over 0.1 eV lower (3% of a mean formation energy) in 6 of them, by at most 0.8 eV. The larger ones among them had had about 50 to 65 starts on PET-MAD, where later ones have 112."], "first_starts_that_became_something_else_on_PET-MAD": {"I* + Si*": 11}, "formation_energy_eV": {"reaction": "SiH4(g) + HI(g) → SiI* + 2.5 H2(g)", "rev-vdW-DF2": -1.13, "r²SCAN+rVV10": -1.01, "optB88-vdW": -0.99, "RPBE": -0.52, "range": "0.61 eV, 67% of their mean size (0.14 eV without RPBE)", "signs": "agree"}, "in_rev-vdW-DF2": {"bonded": "Si to 3 Si and 2 Ti", "bonds_to_the_slab_Å": {"Si1–Si(s)": [2.37, 2.55, 2.7], "Si1–Ti(s)": [2.57, 2.61]}, "own_bonds_Å": {"Si1–I2": 2.48}, "bader_charge_e": -0.37, "bader_charges_e": {"Si1": 0.07, "I2": -0.45}, "work_function_eV": {"clean": 4.68, "with_it": 4.74}, "d_band_centre_of_the_bonded_atoms_when_clean_eV": 1.08, "largest_move_of_a_slab_atom_Å": 0.66, "wavenumbers_cm-1": "26 33 94 187 265 390", "poses_and_their_eV_above_it_on_the_structures_mesh": [["Si to 3 Si and 2 Ti", 0.0], ["Si to 3 Si and 1 Ti", 0.13], ["Si to 3 Si and 2 Ti", 0.17], ["Si to 2 Si and 2 Ti", 0.27]], "structure_Å": "Si1 0.00 0.00 0.49; I2 -0.45 0.64 2.84; Ti(s) -0.85 0.75 -1.83; Ti(s) 2.14 -0.05 -1.00; Si(s) -1.69 -1.48 -0.71; Si(s) 0.99 2.27 -0.59; Si(s) 0.88 -2.16 0.13"}, "run_times": ["a search for a fragment's poses with the learned potential PET-MAD (74 atoms): 121 s on 16 vCPUs (AMD EPYC).", "relaxations with a learned potential, and not DFT (74 atoms): 3 s on one shared H100.", "rev-vdW-DF2 relaxation of a slab, 7 runs (72 to 74 atoms): 25 to 127 s each on 16 vCPUs (AMD EPYC).", "rev-vdW-DF2 single point on a slab, with a search for lower electronic states, 3 runs (72 to 74 atoms): 15 to 188 s each on 16 vCPUs (AMD EPYC).", "r²SCAN+rVV10 single point on a slab, with a search for lower electronic states, 2 runs (72 to 74 atoms): 68 to 155 s each on 16 vCPUs (AMD EPYC).", "optB88-vdW single point on a slab, with a search for lower electronic states, 2 runs (72 to 74 atoms): 23 to 40 s each on 16 vCPUs (AMD EPYC).", "RPBE single point on a slab, with a search for lower electronic states, 2 runs (72 to 74 atoms): 29 to 31 s each on 16 vCPUs (AMD EPYC).", "rev-vdW-DF2 force constants of an adsorbate by finite differences in the DFT code (74 atoms): 155 s on 16 vCPUs (AMD EPYC)."]}